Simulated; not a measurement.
{"formula": "CaCuBN", "space_group": "P4/nmm", "property": "plasma frequency and Fermi velocity", "method": {"name": "r²SCAN", "program": "The DFT code and BoltzTraP2 26.3.1", "known_error": "In our tests on 28 metals, its plasma frequencies missed the measured ones by 13% in the median and were mostly too high, most of all in the magnets Fe and FeSn, at 1.7 and 2.6 times the measured."}, "notes": ["BoltzTraP2 interpolated the bands from 3230 irreducible k-points. The sums over the Fermi surface are at 300 K, without spin–orbit coupling. The plasma frequency is Drude's, unscreened. All electrons are taken to have one mean free path λ, which isn't calculated. Correlations that make electrons heavier are left out."], "values": {"plasma_frequency_eV": 4.23, "rms_fermi_velocity_1e5_m_per_s": 6.04, "resistivity_times_mean_free_path_1e-16_ohm_m2": 17.4, "lowest_plasma_frequency_eV": 2.09, "highest_plasma_frequency_eV": 4.96, "resistivity_times_mean_free_path_along_best_axis_1e-16_ohm_m2": 12.9, "resistivity_times_mean_free_path_along_worst_axis_1e-16_ohm_m2": 55.8}, "structure": {"origin_choice": 2, "cell": {"a": 3.514, "c": 7.902}, "sites": [["Ca", "2c", 0.25, 0.25, 0.3464], ["Cu", "2a", 0.75, 0.25, 0], ["B", "2c", 0.25, 0.25, 0.8247], ["N", "2c", 0.25, 0.25, 0.6524]], "relaxed_in": "r²SCAN", "starting_structure": "a calculated one from the Alexandria database"}, "ground_state": {"method": "r²SCAN", "program": "dft", "energy_above_hull_meV_per_atom": 79, "magnetic_order": "none"}, "notes_on_the_results": {"notes": ["The plasma frequency is 4.96 eV in the ab plane and 2.09 along c, with a root mean square of 4.23. On their own k-mesh, these sums have 0.23 states per eV and atom at the Fermi level.", "The resistivity times λ is 12.9 × 10⁻¹⁶ Ω m² in the ab plane and 55.8 along c, with a harmonic mean of 17.4."]}, "run_times": {"this_property": ["r²SCAN single point with band energies, 2 runs (8 atoms, 432 k-points): 29 s (bands at 84 k-points) and 46 s (bands at 196 k-points) on 4 vCPUs (Intel Xeon).", "r²SCAN single point with band energies, 8 runs (8 atoms, 432 k-points): from 9 s (bands at 320 k-points) to 20 s (bands at 1,260 k-points) on 16 vCPUs (Intel Xeon), summing to 1.9 min.", "BoltzTraP2, band interpolation and Boltzmann transport, 4 runs (8 atoms, 4 bands): from 6 s (84 irreducible k-points) to 16 s (1,260 irreducible k-points) on 4 vCPUs (AMD EPYC), summing to 39 s.", "BoltzTraP2, band interpolation and Boltzmann transport (8 atoms, 4 bands, 3,230 irreducible k-points): 50 s on 32 vCPUs (Intel Xeon).", "Together these used 65 vCPU-minutes."]}}